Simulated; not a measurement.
{"material": "amorphous Mg₀.₈Hf₀.₂O₁.₂ on Si", "family": "amorphous insulators on silicon, germanium and other cubic channels", "design": {"channel": "Si", "host": "Mg", "guest": "Hf", "share": 0.2, "nitrogen": 0}, "what": "one cell of amorphous Mg₀.₈Hf₀.₂O₁.₂", "formula": "Hf11Mg44O66", "method": "Quenched from the melt with the learned potential PET-MAD, which also gave the vibrations, and relaxed with its cell in r²SCAN (our DFT code). The gap with vibrations is from one snapshot, so its difference from the gap at rest is noisy. A gap is at Γ. It passes over one filled level for every 20 anions, and up to as many empty ones that are spread over fewer than ten atoms. The optical permittivity is from r²SCAN in VASP.", "check_against_measurements": {"summary": "This method failed its check, against internal photoemission from one group on 12 channels and photoemission from seven groups on silicon. Between channels, a change in the insulator's conduction edge over the channel's valence edge was 0.68 eV off (root mean square), where 0.5 was allowed and predicting no change gives 0.70. A change of insulator was 0.69 eV off for electrons, against 0.64, and 0.87 for holes, against 0.92. Without silica, both were about twice as far off as predicting no change. Against internal photoemission, the conduction edges of insulators other than silica lay 0.5 eV too low on silicon, on average, and 0.5 eV too high on germanium. Barriers for holes were 0.7 eV too high on average, and Al₂O₃'s and HfO₂'s on silicon 0.9 to 2.3 eV too high. Nine of the alloy channels weren't compared, SiGe among them. The channel's gap, which the barrier for electrons subtracts, is unchecked, as are the density, the permittivity and the bonds.", "properties": {}}, "caveats": ["By our own rule, a cell is partly crystallised if its cations' strongest Bragg peak is over half a perfect crystal's. Glassy ones have 0.15 to 0.4 of it, and some lie between.", "The hybrid's gaps of these glasses can miss those of real films by about 2 eV either way. Silica's is 9.9 eV against a measured 8.9 (Afanas'ev and Stesmans, 2000)."], "quench_ps": 14.7, "partly_crystallised": false, "density_g_cm3": 4.844, "optical_permittivity_zz": 3.225, "gap_ev": {"r2scan": 3.965, "hse06": 4.937, "dielectric_dependent_pbe0": 6.242, "dielectric_dependent_pbe0_with_vibrations": 6.098}, "cations": {"Hf": {"anions_around": 6.0, "median_bond_angstrom": 2.104}, "Mg": {"anions_around": 4.705, "median_bond_angstrom": 2.032}}, "largest_force_left_ev_angstrom": 0.028, "structure_from_learned_potential": {"lattice_angstrom": [[11.216, 0.0, 0.0], [0.0, 11.216, 0.0], [0.0, 0.0, 11.216]], "sites_fractional": [["O", 0.914, 0.1739, 0.1293], ["Mg", 0.8698, 0.3188, 0.2347], ["O", 0.1383, 0.0882, 0.0196], ["Mg", 0.4683, 0.6917, 0.4504], ["Mg", 0.1224, 0.4292, 0.9107], ["Mg", 0.9718, 0.5783, 0.1605], ["Hf", 0.972, 0.4903, 0.4375], ["O", 0.3029, 0.4567, 0.2657], ["O", 0.0775, 0.3476, 0.5346], ["O", 0.8316, 0.3185, 0.8368], ["Mg", 0.3552, 0.497, 0.0783], ["Mg", 0.6462, 0.0296, 0.6698], ["Mg", 0.8911, 0.893, 0.7753], ["Mg", 0.6006, 0.5643, 0.8808], ["O", 0.018, 0.4844, 0.7636], ["O", 0.6539, 0.13, 0.8122], ["Hf", 0.314, 0.6055, 0.7786], ["O", 0.1097, 0.6896, 0.2037], ["Hf", 0.8989, 0.7847, 0.5188], ["Mg", 0.0512, 0.092, 0.8708], ["O", 0.6713, 0.1507, 0.0602], ["Mg", 0.2149, 0.7269, 0.5387], ["Hf", 0.1922, 0.2127, 0.457], ["Mg", 0.6984, 0.9887, 0.9101], ["Mg", 0.7788, 0.0676, 0.1875], ["O", 0.1985, 0.1374, 0.6199], ["Mg", 0.5424, 0.6329, 0.1631], ["Mg", 0.3991, 0.9715, 0.5452], ["O", 0.4762, 0.8802, 0.1333], ["O", 0.921, 0.72, 0.6883], ["Mg", 0.2696, 0.2096, 0.0076], ["O", 0.0903, 0.9568, 0.7691], ["Mg", 0.2012, 0.7087, 0.0555], ["O", 0.8048, 0.4418, 0.36], ["O", 0.7773, 0.3789, 0.096], ["O", 0.916, 0.9551, 0.6053], ["O", 0.6, 0.6991, 0.0082], ["Mg", 0.8424, 0.455, 0.9497], ["O", 0.2297, 0.3737, 0.0404], ["O", 0.5158, 0.8404, 0.5308], ["O", 0.3673, 0.6735, 0.1172], ["O", 0.3539, 0.215, 0.8577], ["Mg", 0.2298, 0.2503, 0.7443], ["Mg", 0.1227, 0.8488, 0.2977], ["Mg", 0.2398, 0.8573, 0.7837], ["Mg", 0.9347, 0.9272, 0.0295], ["O", 0.5185, 0.4644, 0.1683], ["Mg", 0.3273, 0.0976, 0.264], ["O", 0.6828, 0.0431, 0.5034], ["O", 0.9451, 0.7868, 0.9259], ["O", 0.8331, 0.9001, 0.3857], ["O", 0.0196, 0.4319, 0.2668], ["Mg", 0.6135, 0.1455, 0.3635], ["O", 0.5972, 0.7296, 0.3016], ["Mg", 0.6418, 0.848, 0.1792], ["Mg", 0.2636, 0.9795, 0.0658], ["Mg", 0.5144, 0.4972, 0.6031], ["O", 0.8473, 0.22, 0.5875], ["O", 0.2693, 0.8447, 0.9632], ["O", 0.2517, 0.9403, 0.2344], ["O", 0.9975, 0.9271, 0.1929], ["O", 0.5404, 0.5281, 0.4274], ["O", 0.1333, 0.5722, 0.4701], ["Mg", 0.2308, 0.4632, 0.5685], ["Hf", 0.1065, 0.9794, 0.5921], ["O", 0.046, 0.0915, 0.4494], ["O", 0.0717, 0.2567, 0.8133], ["O", 0.992, 0.5246, 0.9952], ["O", 0.0773, 0.8342, 0.4717], ["O", 0.5245, 0.3479, 0.6907], ["O", 0.4135, 0.764, 0.7921], ["Mg", 0.2166, 0.6005, 0.3156], ["O", 0.6008, 0.603, 0.7082], ["O", 0.1864, 0.6054, 0.9172], ["O", 0.3498, 0.1071, 0.4337], ["Mg", 0.5311, 0.047, 0.1063], ["Hf", 0.9486, 0.3342, 0.6962], ["O", 0.421, 0.5352, 0.9075], ["O", 0.5779, 0.2904, 0.4581], ["Hf", 0.4532, 0.8036, 0.9697], ["O", 0.2669, 0.4248, 0.7455], ["O", 0.261, 0.8911, 0.6083], ["O", 0.5178, 0.9647, 0.9303], ["O", 0.6278, 0.0011, 0.2654], ["Mg", 0.0602, 0.0951, 0.1805], ["Mg", 0.6517, 0.881, 0.4249], ["Hf", 0.4608, 0.3904, 0.3416], ["O", 0.9172, 0.6572, 0.3876], ["Mg", 0.3684, 0.8098, 0.2425], ["Hf", 0.6138, 0.322, 0.0934], ["Mg", 0.4276, 0.3714, 0.8355], ["Mg", 0.8296, 0.1917, 0.971], ["O", 0.1651, 0.7035, 0.7225], ["O", 0.7828, 0.5922, 0.8677], ["O", 0.4745, 0.0759, 0.6571], ["Mg", 0.5776, 0.7766, 0.6854], ["Hf", 0.0194, 0.6481, 0.8329], ["O", 0.1789, 0.2032, 0.2721], ["O", 0.7047, 0.8841, 0.7606], ["Mg", 0.1683, 0.3632, 0.2029], ["O", 0.3739, 0.1118, 0.0993], ["O", 0.3323, 0.3405, 0.4836], ["Mg", 0.7843, 0.7207, 0.9951], ["Mg", 0.721, 0.6065, 0.3738], ["O", 0.7629, 0.9078, 0.0709], ["Hf", 0.8575, 0.0786, 0.4735], ["Mg", 0.7467, 0.3351, 0.4844], ["O", 0.7945, 0.1853, 0.3388], ["O", 0.7334, 0.7136, 0.526], ["Mg", 0.4788, 0.1004, 0.8268], ["Mg", 0.4606, 0.2287, 0.5726], ["O", 0.5879, 0.3766, 0.9272], ["O", 0.8211, 0.6721, 0.1609], ["Mg", 0.6632, 0.2953, 0.7863], ["Mg", 0.7762, 0.6063, 0.6839], ["Mg", 0.8913, 0.7995, 0.2505], ["O", 0.853, 0.4609, 0.5889], ["O", 0.8861, 0.0378, 0.8985], ["O", 0.5202, 0.2476, 0.2406], ["O", 0.3121, 0.7299, 0.3819], ["O", 0.3583, 0.5944, 0.5981]]}, "structure_after_r2scan": {"lattice_angstrom": [[11.037, -0.048, -0.075], [-0.048, 11.317, 0.039], [-0.075, 0.039, 11.223]], "sites_fractional": [["O", 0.9145, 0.1778, 0.1254], ["Mg", 0.8689, 0.3191, 0.2335], ["O", 0.1399, 0.0863, 0.0205], ["Mg", 0.4606, 0.6897, 0.4553], ["Mg", 0.1231, 0.4293, 0.9107], ["Mg", 0.9613, 0.5769, 0.1611], ["Hf", 0.9685, 0.489, 0.4388], ["O", 0.2991, 0.4628, 0.2645], ["O", 0.0761, 0.347, 0.5342], ["O", 0.8302, 0.3184, 0.8366], ["Mg", 0.3528, 0.5006, 0.0774], ["Mg", 0.6496, 0.0314, 0.6715], ["Mg", 0.8977, 0.8926, 0.7758], ["Mg", 0.601, 0.5621, 0.8809], ["O", 0.0158, 0.4832, 0.7657], ["O", 0.6596, 0.1292, 0.8176], ["Hf", 0.3125, 0.6051, 0.7777], ["O", 0.0993, 0.6946, 0.2056], ["Hf", 0.8942, 0.7859, 0.5212], ["Mg", 0.0536, 0.0901, 0.8704], ["O", 0.6691, 0.1562, 0.065], ["Mg", 0.2104, 0.7265, 0.5402], ["Hf", 0.193, 0.2129, 0.4537], ["Mg", 0.7, 0.9801, 0.9052], ["Mg", 0.7789, 0.0719, 0.1864], ["O", 0.2009, 0.1376, 0.6171], ["Mg", 0.5458, 0.6339, 0.1607], ["Mg", 0.4, 0.9735, 0.5459], ["O", 0.4907, 0.872, 0.1281], ["O", 0.9198, 0.7213, 0.6906], ["Mg", 0.271, 0.2081, 0.0064], ["O", 0.0915, 0.9571, 0.7676], ["Mg", 0.1965, 0.7117, 0.0571], ["O", 0.8008, 0.4411, 0.3595], ["O", 0.7724, 0.3863, 0.1007], ["O", 0.9148, 0.9557, 0.604], ["O", 0.6018, 0.6932, 0.0022], ["Mg", 0.8408, 0.4504, 0.9507], ["O", 0.2317, 0.3709, 0.0392], ["O", 0.5111, 0.8403, 0.5292], ["O", 0.3668, 0.675, 0.1171], ["O", 0.3527, 0.2144, 0.8556], ["Mg", 0.229, 0.2519, 0.7402], ["Mg", 0.1426, 0.8533, 0.3038], ["Mg", 0.2399, 0.8554, 0.7838], ["Mg", 0.9378, 0.9267, 0.0328], ["O", 0.5187, 0.466, 0.1702], ["Mg", 0.3438, 0.1091, 0.2606], ["O", 0.6801, 0.0427, 0.503], ["O", 0.949, 0.7858, 0.9305], ["O", 0.8292, 0.896, 0.3832], ["O", 0.0181, 0.4344, 0.268], ["Mg", 0.6104, 0.146, 0.3624], ["O", 0.5877, 0.7308, 0.3044], ["Mg", 0.6592, 0.8442, 0.186], ["Mg", 0.2674, 0.9791, 0.0682], ["Mg", 0.5112, 0.4939, 0.6035], ["O", 0.8471, 0.2177, 0.586], ["O", 0.2682, 0.8457, 0.9641], ["O", 0.272, 0.9446, 0.2381], ["O", 0.0071, 0.9298, 0.1964], ["O", 0.5396, 0.5288, 0.4303], ["O", 0.1305, 0.5735, 0.4705], ["Mg", 0.2284, 0.4628, 0.5666], ["Hf", 0.1075, 0.9806, 0.5907], ["O", 0.0462, 0.0908, 0.4447], ["O", 0.0712, 0.2536, 0.8106], ["O", 0.9914, 0.5217, 0.9997], ["O", 0.074, 0.8348, 0.4703], ["O", 0.5208, 0.3452, 0.6903], ["O", 0.4125, 0.7615, 0.7906], ["Mg", 0.21, 0.6029, 0.3151], ["O", 0.5977, 0.5998, 0.7095], ["O", 0.1869, 0.6051, 0.9199], ["O", 0.3544, 0.1129, 0.435], ["Mg", 0.5379, 0.037, 0.0991], ["Hf", 0.9477, 0.3333, 0.6963], ["O", 0.42, 0.5338, 0.9079], ["O", 0.5772, 0.2904, 0.4571], ["Hf", 0.4535, 0.8, 0.9685], ["O", 0.265, 0.4254, 0.7439], ["O", 0.2607, 0.8907, 0.6075], ["O", 0.5174, 0.9603, 0.9247], ["O", 0.6268, 0.0016, 0.2657], ["Mg", 0.062, 0.0985, 0.1797], ["Mg", 0.6463, 0.8838, 0.4241], ["Hf", 0.4585, 0.3932, 0.3413], ["O", 0.91, 0.6551, 0.3945], ["Mg", 0.387, 0.8109, 0.2471], ["Hf", 0.6091, 0.3225, 0.095], ["Mg", 0.4248, 0.3717, 0.8358], ["Mg", 0.8227, 0.1841, 0.9628], ["O", 0.1626, 0.7025, 0.7238], ["O", 0.789, 0.5915, 0.8677], ["O", 0.4771, 0.0765, 0.6586], ["Mg", 0.5796, 0.7741, 0.6817], ["Hf", 0.0145, 0.6452, 0.8361], ["O", 0.1837, 0.2062, 0.269], ["O", 0.7073, 0.8828, 0.7573], ["Mg", 0.1661, 0.3653, 0.2006], ["O", 0.3824, 0.1103, 0.0918], ["O", 0.3307, 0.3441, 0.4819], ["Mg", 0.7846, 0.7215, 0.9933], ["Mg", 0.714, 0.6066, 0.3829], ["O", 0.7612, 0.9157, 0.066], ["Hf", 0.8563, 0.0783, 0.4714], ["Mg", 0.7458, 0.3341, 0.4846], ["O", 0.7944, 0.1851, 0.3364], ["O", 0.7269, 0.7138, 0.5321], ["Mg", 0.4784, 0.0998, 0.8282], ["Mg", 0.4596, 0.2261, 0.57], ["O", 0.5873, 0.3745, 0.9273], ["O", 0.8164, 0.6857, 0.1636], ["Mg", 0.66, 0.2936, 0.7865], ["Mg", 0.7751, 0.6042, 0.6838], ["Mg", 0.9144, 0.7928, 0.2598], ["O", 0.8489, 0.4596, 0.5895], ["O", 0.8884, 0.0337, 0.8971], ["O", 0.5089, 0.2487, 0.243], ["O", 0.3044, 0.735, 0.3793], ["O", 0.3558, 0.5959, 0.5957]]}, "run_times": ["r²SCAN and HSE06 on the channel's crystal in our DFT code (8 atoms): 26 s on 16 vCPUs (Intel Xeon).", "melt, quench and vibrations of the glass with PET-MAD, 6 runs (121 atoms): 2,111 to 2,794 s each on 4 vCPUs (AMD EPYC).", "r²SCAN relaxation of the glass in our DFT code, 6 runs (121 atoms): 128 to 686 s each on 16 vCPUs (AMD EPYC, Intel Xeon).", "levels of the glass in our DFT code, once with HSE06 and twice with dielectric-dependent PBE0, 6 runs (121 atoms): 360 to 688 s each on 16 vCPUs (AMD EPYC, Intel Xeon).", "melt and quench of the insulator on the channel with PET-MAD, 10 runs (236 atoms): 1,014 to 1,491 s each on 16 vCPUs (AMD EPYC).", "r²SCAN relaxation of the stack in our DFT code, 10 runs (236 atoms): 115 to 279 s each on 16 vCPUs (AMD EPYC, Intel Xeon)."]}